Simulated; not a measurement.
{"formula": "CaMg9Pt2", "space_group": "I4_1/amd", "property": "Bader charges", "method": {"name": "r²SCAN, with Bader's analysis of an all-electron density by linearised augmented plane waves (LAPW), on the structure that was relaxed by PAW", "program": "The DFT code, after a first analysis in the DFT code", "known_error": "LAPW is used since a first analysis by PAW showed a very flat density between the atoms. There a small change of the density can create, remove or multiply the electrons outside the atoms, and the DFT code warns that even a small error or strain can change an atom's charge by over 1 e. We give no figure for LAPW's own error, and these values are for one functional, one volume and one k-mesh, and for its default basis. A larger basis can still change or remove a faint maximum."}, "notes": ["Sites are numbered by element in the order of the structure's list, and are given only where an element's atoms differ by 0.05 e or more.", "A Bader charge is not an oxidation state: in a salt it's usually smaller, and in an alloy it also counts how the atoms share the space.", "Our own script averages the atoms' charges, and gives any maximum of the density on a bond between two like atoms of a non-metal or metalloid to those atoms.", "Electrons between the atoms, as in an electride, count as an atom's unless the density has a maximum there.", "The values leave out spin–orbit coupling."], "values": {"mean_charges_e": {"Ca": 1.37, "Mg": 0.93, "Pt": -4.88}, "charges_of_unlike_sites_e": {"Mg1": 1.43, "Mg2": 0.87}, "mean_basin_volumes_Å3": {"Ca": 17.8, "Mg": 13.3, "Pt": 59.5}}, "structure": {"origin_choice": 2, "cell": {"a": 11.663, "c": 7.55}, "sites": [["Ca", "4a", 0, 0.75, 0.125], ["Mg", "4b", 0, 0.25, 0.375], ["Mg", "32i", 0.1226, 0.0525, 0.1936], ["Pt", "8d", 0, 0, 0.5]], "relaxed_in": "r²SCAN", "starting_structure": "a calculated one from the Alexandria database"}, "ground_state": {"method": "r²SCAN", "program": "dft", "energy_above_hull_meV_per_atom": 61, "magnetic_order": "none"}, "notes_on_the_results": {"notes": ["LAPW finds no maxima of the density that belong to no atom, but a small change of the density could create some.", "A run by PAW on the same build, with a cutoff of 700 eV, has no electrons outside the atoms, and the same charges within 0.02 e."]}, "run_times": {"this_property": ["r²SCAN single point with Bader charges (24 atoms, 180 k-points): 13 s on 16 vCPUs (AMD EPYC).", "r²SCAN all-electron LAPW single point with Bader charges (24 atoms, 180 k-points): 5.4 min on 4 vCPUs (Intel Xeon).", "r²SCAN single point with Bader charges (24 atoms, 180 k-points, 700 eV cutoff): 56 s on 4 vCPUs (Intel Xeon).", "Together these used 29 vCPU-minutes."]}}